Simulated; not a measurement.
{"material": "amorphous SiO₂/largely crystalline HfO₂ with an oxide layer of 75% Pb and 25% Sr", "family": "dipole layers between amorphous silica and largely crystalline hafnia", "design": {"dopant": "Pb", "codopant": "Sr", "share": 25}, "added_cations_1e14_per_cm2": {"Pb": 5.44, "Sr": 1.81}, "method": "Learned potentials made this structure. NEP89 quenched the two films, and PET-MAD relaxed them, and then, with every mass set to 25 u, melted the middle of the stack at 5000 K, held it at 3200 K for 4.5 ps, cooled it to 1400 K in 9 ps and then to 100 K, and relaxed it. r²SCAN at 500 eV (PAW, Γ point, dipole correction) then relaxed it for up to 12 steps, towards 0.12 eV/Å. Atoms tagged 0 stayed where the potentials put them, and those tagged 2 moved as one body. The undoped stacks' and crystalline oxides' values were calculated beforehand in the DFT code, with the same PAW files. A threshold shift is the vacuum step of a blank, which is the same stack with a layer of HfO₂, less this stack's.", "check_against_measurements": "This method missed its check: for six elements, differences between mean shifts were 0.32 V off, where 0.25 was allowed and predicting no change gives 0.44. That supports a large change's direction, and not its size. The other quantities are unchecked. No measured shift was compared for Pb. Measured with Sr alone, in other stacks: the most negative of five caps of unknown dose (Kirsch et al., Applied Physics Letters, 2008), whose shifts were 0.25 to 0.6 V in size (Sivasubramani et al., VLSI Symposium 2007).", "limits": "There is no silicon channel, gate metal or fixed charge, and the layer was put at the interface by hand. The potentials have no explicit long-range electrostatics. PET-MAD's energies favour large dipoles more than r²SCAN's do, so it probably exaggerates differences between layers. The slab's free faces can set its gap. The melt's height is fixed by an assumed volume for each oxide, which the added thickness mostly repeats.", "note": "This is one small glass. Its step scatters from glass to glass by 0.6 to 1.2 V, depending on the layer, so only the mean of many is a prediction. A state's shares are as the DFT code divides it among the atoms, and another division would give other shares.", "zero_of_the_shifts": "The blank only adds HfO₂ to HfO₂, which should shift nothing, yet its vacuum step lies 0.26 ± 0.05 V from that of the stack with no layer, for an unknown cause. So the zero of these shifts is unsure by about that much, and those from the blank were mostly more negative than the measured ones.", "threshold_shift_of_all_cells_V": {"mean": -1.01, "standard_error": 0.082, "cells": 128, "mean_from_the_stack_with_no_layer": -0.745}, "r2SCAN": {"vacuum_step_hafnia_less_silica_eV": -0.068, "slab_gap_eV": 2.876, "highest_filled_state_shares": {"O": 0.95, "Si": 0.0, "Hf": 0.05, "Sr": 0.0, "Pb": 0.0}, "lowest_empty_state_shares": {"O": 0.3, "Si": 0.0, "Hf": 0.02, "Sr": 0.0, "Pb": 0.68}, "threshold_shift_V": -1.314, "largest_force_left_eV_per_angstrom": 0.085, "dopants": {"Pb": {"effective_coordination_number": 2.89, "oxygen_bond_angstrom": 2.227, "share_of_its_oxygens_on_Si": 0.27, "share_of_its_oxygens_on_Hf": 0.73}, "Sr": {"effective_coordination_number": 3.74, "oxygen_bond_angstrom": 2.419, "share_of_its_oxygens_on_Si": 0.29, "share_of_its_oxygens_on_Hf": 0.71}}, "Si_O_Si_bridges": 47, "oxygens_on_one_Si": 3, "O_O_bonds": 0}, "structure_from_the_learned_potentials": {"cell_angstrom": [10.5, 10.5, 30.0], "elements": "O O O O O O O O Si O Si O O O Si O Si O O Si O Si O O Si Si Si O O O Si O O O Si O Si O O O Si O O O O O O O O Si Si Si Si O Si O O O O Si O O Si O Si O Si O O O Si Si Hf O O Hf Hf O O O O Hf O O O O O Hf O Hf O O O O Hf O O Hf O Hf O Hf O O O O O O Hf O O O O Hf Hf Hf O Hf O O Hf O O O Hf O Hf O O O Hf Hf O O Hf O Hf O O O Hf O Hf O O O Sr Pb O O Sr Pb O Pb Pb Pb O O Pb O", "tags": "0010101011011011001010000001111001010101011010001010001011110011101010112121222212122121111211212112121222112222121121221121221221221121111212111111111111111111", "positions_angstrom": [[5.346, 7.885, 5.766], [6.791, 5.822, 6.167], [5.91, 10.439, 10.268], [0.037, 2.566, 6.982], [7.835, 8.695, 12.169], [3.437, 4.273, 8.401], [8.79, 5.4, 12.446], [1.665, 0.792, 6.014], [3.791, 9.155, 11.409], [6.666, 2.134, 10.225], [1.586, 2.216, 6.776], [7.337, 4.924, 10.301], [10.363, 9.003, 11.05], [2.336, 8.826, 7.513], [7.29, 0.724, 9.76], [1.815, 3.228, 10.371], [7.77, 0.373, 6.615], [4.191, 5.452, 6.143], [6.573, 4.016, 12.837], [1.474, 7.513, 7.989], [5.529, 1.714, 12.366], [8.383, 5.905, 6.436], [7.542, 0.557, 8.21], [5.347, 9.317, 7.963], [9.937, 8.491, 6.226], [5.214, 8.133, 9.077], [2.143, 9.734, 6.152], [0.63, 4.275, 12.425], [5.098, 8.683, 12.328], [3.931, 8.436, 9.979], [9.065, 9.683, 11.721], [5.153, 6.782, 8.162], [8.458, 3.424, 8.302], [2.811, 2.863, 12.852], [2.932, 2.97, 9.216], [3.759, 0.284, 11.458], [5.375, 6.476, 6.565], [9.314, 7.744, 20.631], [8.534, 5.994, 8.061], [2.341, 8.598, 11.907], [9.028, 3.075, 6.804], [8.349, 2.203, 12.585], [9.887, 4.971, 10.089], [8.937, 9.77, 6.316], [0.503, 6.7, 11.895], [9.098, 7.178, 5.69], [3.725, 9.862, 5.71], [1.899, 6.135, 7.209], [8.567, 0.201, 10.582], [8.52, 4.809, 9.172], [6.461, 7.979, 11.692], [2.922, 4.879, 6.97], [5.168, 9.394, 6.334], [10.449, 7.977, 7.681], [9.69, 1.542, 13.251], [0.84, 8.941, 5.447], [6.467, 7.897, 10.08], [0.483, 1.742, 12.257], [9.438, 10.411, 13.129], [1.491, 2.989, 11.947], [6.382, 10.398, 5.901], [2.355, 1.893, 8.163], [1.084, 7.95, 11.069], [4.186, 2.307, 9.951], [6.836, 2.434, 13.138], [8.192, 1.866, 6.107], [5.198, 1.37, 10.761], [2.261, 3.598, 6.178], [1.521, 7.401, 9.609], [8.988, 4.465, 5.952], [10.199, 5.326, 11.648], [7.269, 5.146, 11.918], [3.954, 2.458, 24.128], [0.223, 4.181, 16.974], [2.665, 4.211, 24.498], [5.526, 7.714, 19.252], [1.289, 4.21, 23.028], [0.167, 9.46, 22.731], [7.946, 5.953, 22.537], [7.941, 9.455, 22.536], [1.532, 7.644, 20.871], [3.951, 9.458, 24.128], [6.588, 9.44, 19.077], [5.42, 5.959, 22.73], [5.105, 7.708, 24.549], [3.89, 8.821, 18.52], [2.693, 9.458, 22.545], [5.554, 4.208, 19.096], [4.306, 5.963, 18.763], [0.261, 4.215, 19.138], [6.797, 4.278, 20.82], [7.911, 7.707, 24.489], [6.814, 0.772, 20.856], [6.11, 4.316, 17.072], [1.288, 7.711, 23.029], [9.569, 5.928, 18.839], [2.66, 0.708, 24.499], [2.884, 9.36, 20.37], [4.104, 7.668, 20.738], [3.957, 5.958, 24.126], [9.324, 0.671, 20.632], [6.54, 4.21, 23.023], [6.156, 0.708, 17.132], [10.352, 7.711, 24.553], [5.107, 4.209, 24.55], [2.663, 7.711, 24.501], [1.589, 2.439, 18.858], [1.545, 4.212, 20.815], [9.2, 9.458, 24.12], [2.697, 5.962, 22.544], [0.169, 2.461, 22.732], [5.416, 9.46, 22.733], [4.391, 2.532, 18.8], [9.201, 2.459, 24.121], [5.681, 0.879, 19.032], [0.287, 0.734, 19.205], [5.103, 0.71, 24.552], [2.974, 2.422, 20.346], [7.91, 0.711, 24.485], [10.35, 0.709, 24.549], [0.249, 7.672, 19.172], [1.379, 9.446, 19.042], [7.912, 4.212, 24.498], [6.812, 7.68, 20.914], [6.533, 0.71, 23.02], [7.943, 2.467, 22.537], [8.11, 9.465, 20.427], [0.172, 5.961, 22.736], [10.354, 4.208, 24.551], [1.579, 0.756, 20.876], [1.286, 0.71, 23.028], [9.201, 5.957, 24.123], [9.355, 4.226, 20.683], [0.233, 0.647, 17.106], [6.535, 7.71, 23.019], [5.652, 7.65, 16.835], [2.938, 5.923, 20.441], [6.922, 2.535, 18.965], [4.039, 0.539, 20.277], [2.695, 2.456, 22.546], [8.227, 5.966, 20.446], [5.417, 2.46, 22.732], [8.256, 2.479, 20.47], [1.626, 6.025, 18.859], [9.558, 2.493, 18.85], [0.275, 7.733, 16.996], [7.782, 2.485, 16.646], [1.238, 2.338, 16.122], [4.064, 4.214, 20.604], [6.884, 6.11, 18.895], [6.105, 9.796, 15.468], [7.153, 6.093, 16.639], [9.369, 9.435, 18.726], [3.722, 1.155, 13.616], [9.492, 9.495, 16.518], [3.324, 7.19, 17.104], [9.878, 2.039, 14.758], [6.641, 1.803, 14.584], [10.495, 5.938, 15.724], [6.428, 6.482, 12.285]]}, "structure_after_r2SCAN": {"cell_angstrom": [10.5, 10.5, 30.0], "elements": "O O O O O O O O Si O Si O O O Si O Si O O Si O Si O O Si Si Si O O O Si O O O Si O Si O O O Si O O O O O O O O Si Si Si Si O Si O O O O Si O O Si O Si O Si O O O Si Si Hf O O Hf Hf O O O O Hf O O O O O Hf O Hf O O O O Hf O O Hf O Hf O Hf O O O O O O Hf O O O O Hf Hf Hf O Hf O O Hf O O O Hf O Hf O O O Hf Hf O O Hf O Hf O O O Hf O Hf O O O Sr Pb O O Sr Pb O Pb Pb Pb O O Pb O", "tags": "0010101011011011001010000001111001010101011010001010001011110011101010112121222212122121111211212112121222112222121121221121221221221121111212111111111111111111", "positions_angstrom": [[5.346, 7.885, 5.766], [6.791, 5.822, 6.167], [5.894, 10.43, 10.255], [0.037, 2.566, 6.982], [7.731, 8.692, 12.255], [3.437, 4.273, 8.401], [8.808, 5.51, 12.389], [1.665, 0.792, 6.014], [3.752, 9.179, 11.384], [6.701, 2.11, 10.216], [1.586, 2.216, 6.776], [7.336, 4.926, 10.289], [10.239, 8.764, 11.085], [2.336, 8.826, 7.513], [7.289, 0.685, 9.764], [1.83, 3.238, 10.368], [7.77, 0.373, 6.615], [4.191, 5.452, 6.143], [6.693, 3.986, 12.83], [1.474, 7.513, 7.989], [5.554, 1.751, 12.33], [8.383, 5.905, 6.436], [7.542, 0.557, 8.21], [5.347, 9.317, 7.963], [9.937, 8.491, 6.226], [5.214, 8.133, 9.077], [2.143, 9.734, 6.152], [0.504, 4.104, 12.414], [5.023, 8.647, 12.318], [3.917, 8.448, 9.957], [9.012, 9.582, 11.732], [5.153, 6.782, 8.162], [8.458, 3.424, 8.302], [2.809, 2.865, 12.85], [2.932, 2.97, 9.216], [3.768, 0.304, 11.454], [5.375, 6.476, 6.565], [9.529, 7.717, 20.445], [8.534, 5.994, 8.061], [2.293, 8.635, 11.869], [9.028, 3.075, 6.804], [8.447, 2.156, 12.454], [9.898, 4.956, 10.065], [8.937, 9.77, 6.316], [0.692, 6.534, 11.888], [9.098, 7.178, 5.69], [3.725, 9.862, 5.71], [1.899, 6.135, 7.209], [8.548, 0.072, 10.554], [8.52, 4.809, 9.172], [6.394, 7.95, 11.714], [2.922, 4.879, 6.97], [5.168, 9.394, 6.334], [10.449, 7.977, 7.681], [9.766, 1.475, 13.159], [0.84, 8.941, 5.447], [6.448, 7.893, 10.099], [0.572, 1.592, 12.161], [9.468, 10.348, 13.086], [1.499, 2.916, 11.931], [6.382, 10.398, 5.901], [2.355, 1.893, 8.163], [1.082, 7.866, 11.075], [4.207, 2.31, 9.919], [6.942, 2.388, 13.046], [8.192, 1.866, 6.107], [5.203, 1.37, 10.748], [2.261, 3.598, 6.178], [1.526, 7.384, 9.596], [8.988, 4.465, 5.952], [10.224, 5.266, 11.634], [7.291, 5.159, 11.906], [4.174, 2.43, 23.936], [0.388, 4.151, 16.81], [2.886, 4.183, 24.306], [5.74, 7.681, 19.053], [1.509, 4.182, 22.836], [0.387, 9.432, 22.54], [8.167, 5.925, 22.346], [8.161, 9.427, 22.345], [1.753, 7.612, 20.675], [4.171, 9.43, 23.937], [6.796, 9.408, 18.882], [5.64, 5.931, 22.539], [5.325, 7.68, 24.358], [4.095, 8.781, 18.313], [2.913, 9.43, 22.354], [5.759, 4.167, 18.911], [4.514, 5.921, 18.569], [0.458, 4.191, 18.961], [7.011, 4.249, 20.624], [8.131, 7.679, 24.298], [7.022, 0.736, 20.665], [6.33, 4.263, 16.883], [1.508, 7.683, 22.838], [9.772, 5.904, 18.645], [2.88, 0.68, 24.308], [3.096, 9.324, 20.176], [4.326, 7.637, 20.54], [4.177, 5.93, 23.934], [9.532, 0.644, 20.457], [6.76, 4.182, 22.831], [6.306, 0.677, 16.957], [10.572, 7.683, 24.362], [5.327, 4.181, 24.359], [2.883, 7.683, 24.31], [1.794, 2.415, 18.643], [1.764, 4.182, 20.613], [9.42, 9.43, 23.929], [2.917, 5.934, 22.353], [0.389, 2.433, 22.54], [5.636, 9.433, 22.541], [4.585, 2.505, 18.614], [9.422, 2.432, 23.93], [5.873, 0.846, 18.86], [0.487, 0.699, 19.035], [5.323, 0.682, 24.361], [3.175, 2.4, 20.153], [8.13, 0.683, 24.294], [10.57, 0.681, 24.358], [0.458, 7.649, 18.996], [1.587, 9.417, 18.854], [8.133, 4.184, 24.307], [7.025, 7.647, 20.715], [6.753, 0.682, 22.829], [8.163, 2.439, 22.346], [8.313, 9.435, 20.245], [0.392, 5.933, 22.545], [10.574, 4.18, 24.36], [1.787, 0.741, 20.677], [1.506, 0.682, 22.836], [9.421, 5.929, 23.932], [9.567, 4.2, 20.494], [0.438, 0.603, 16.929], [6.756, 7.682, 22.828], [5.872, 7.588, 16.67], [3.152, 5.894, 20.249], [7.119, 2.492, 18.781], [4.238, 0.506, 20.089], [2.915, 2.428, 22.354], [8.436, 5.941, 20.261], [5.637, 2.433, 22.541], [8.462, 2.449, 20.286], [1.84, 6.008, 18.656], [9.764, 2.46, 18.666], [0.448, 7.737, 16.832], [7.978, 2.431, 16.489], [1.411, 2.333, 16.015], [4.281, 4.185, 20.42], [7.094, 6.075, 18.704], [6.289, 9.683, 15.362], [7.388, 6.036, 16.476], [9.573, 9.423, 18.558], [3.798, 1.203, 13.663], [9.66, 9.47, 16.357], [3.534, 7.128, 16.902], [9.99, 1.998, 14.645], [6.794, 1.708, 14.466], [10.66, 5.934, 15.587], [6.374, 6.442, 12.277]]}, "run_times": ["melt and quench of 2 cells with the learned potential PET-MAD, 64 runs (160 atoms): 2,044 to 4,398 s each on 4 vCPUs (AMD EPYC, Intel Xeon).", "r²SCAN relaxation, 128 runs (160 atoms): 132 to 1,260 s each on 16 vCPUs (AMD EPYC, Intel Xeon).", "HSE06 single point, 4 runs (160 atoms): 402 to 963 s each on 16 vCPUs (AMD EPYC, Intel Xeon)."]}